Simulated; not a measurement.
{"formula": "Ag2Cu2O3", "space_group": "I4_1/amd", "property": "relaxed structure and formation energy", "method": {"name": "r²SCAN", "program": "dft", "known_error": "On oxides and halides in our tests, it missed measured formation enthalpies by 0.07 eV per atom and volumes by 1% on average. Its competing phases and elements may have used any of our builds. Put on one zero, their energies agreed within 0.13 meV per atom in nine of ten, but about one magnetic run in fifty ended in another state."}, "notes": ["A learned potential took the relaxation's first steps, and DFT finished it. No distortion of lower symmetry was looked for, except any that an order of spins or orbitals brings, so the crystal may be unstable against one.", "The hull is built from a list of measured and predicted phases of these elements, in the same method. Most of those were relaxed by a learned potential and then loosely by DFT, which in a few left the potential's cell as it was.", "In our tests the cohesive energies of 22 transition metals missed by 0.4 eV per atom on average, and a compound carries its elements' errors in proportion.", "A label such as O1 counts that element's sites, in the structure's order.", "The formation energy is relative to fcc Ag, fcc Cu and O₂ molecules.", "Our list of phases has no other structure of this formula, so none was compared.", "r²SCAN binds monovalent Cu in oxides too weakly against divalent Cu and the metal, by about 0.1 eV for each Cu atom in our test against measurement. So it makes Cu₂O unstable against CuO and Cu, though the real one is stable.", "Its gap is called direct or indirect in the zone of the magnetic cell, which is twice as large as the crystal's primitive cell and folds its bands.", "r²SCAN can choose the wrong magnetic order, or give one to a crystal that really has none."], "caution": "Some of these results are doubtful; see the notes after them.", "structure": {"origin_choice": 2, "cell": {"a": 5.871, "c": 10.718}, "sites": [["Ag", "8c", 0, 0, 0], ["Cu", "8d", 0, 0, 0.5], ["O", "4b", 0, 0.25, 0.375], ["O", "8e", 0, 0.25, 0.1372]], "relaxed_in": "r²SCAN", "before_relaxation": {"source": "a measured one from the Crystallography Open Database", "space_group": "I4_1/amd", "origin_choice": 2, "cell": {"a": 5.886, "c": 10.687}, "sites": [["Ag", "8c", 0, 0, 0], ["Cu", "8d", 0, 0, 0.5], ["O", "4b", 0, 0.25, 0.375], ["O", "8e", 0, 0.25, 0.144]]}}, "values": {"formation_energy_eV_per_atom": -0.505, "energy_above_hull_meV_per_atom": 8, "cohesive_energy_eV_per_atom": 3.66, "band_gap_eV": 0.79, "gap_is_direct": false, "least_direct_gap_eV": 0.87, "density_g_per_cm3": 7.03, "volume_Å3_per_atom": 13.19, "magnetic_order": "antiferromagnetic", "kind_of_order_is_decided_in_this_method": true, "net_moment_μB_per_formula_unit": 0.0, "dimensions_of_bonding": 3, "is_polar": false, "nearest_neighbours_Å": {"Cu–O": 1.9, "Ag–O": 2.08}, "neighbours": {"Ag": "2 O at 2.08 Å (180° apart), 2 Ag at 2.94 Å and 2 Cu at 2.94 Å", "Cu": "4 O (2 at 1.90 and 2 at 1.99 Å), 2 Ag at 2.94 Å and 2 Cu at 2.94 Å [CuO₄ square, angles 82 to 98°]", "O1": "4 Cu at 1.99 Å", "O2": "2 Cu at 1.90 Å and 2 Ag at 2.08 Å"}, "lowest_mixture_of_other_formulas": [{"formula": "CuO", "space_group": "C2/c", "share_of_atoms": 0.429, "formation_energy_eV_per_atom": -0.771, "structure_is_from": "the Materials Project"}, {"formula": "Ag3O", "space_group": "P-31m", "share_of_atoms": 0.286, "formation_energy_eV_per_atom": -0.128, "structure_is_from": "the Materials Project"}, {"formula": "AgCuO2", "space_group": "P6_3/mmc", "share_of_atoms": 0.286, "formation_energy_eV_per_atom": -0.511}], "energy_above_that_mixture_meV_per_atom": 8}, "measured": ["Measured at an unlisted temperature: a = 5.886 Å and c = 10.687 Å (Gómez-Romero et al., Angewandte Chemie International Edition, 1999; COD 1509785). The relaxed volume is 0.2% smaller. In the measured cell, the relaxed fractional coordinates put every atom within 0.08 Å of its measured place.", "Measured on Ag2Cu2O3 (I41/amd): optical gap 2.2 eV (direct, RF magnetron sputtered film).", "Measured on Ag2Cu2O3 (I41/amd): optical gap 2.2 eV (direct, RF sputtered film).", "Measured: volume 13.22 Å³/atom (diffraction)."], "notes_on_the_results": {"notes": ["Through its 4 O, Cu shares edges with 2 Cu, and corners with 4 Cu (Cu–O–Cu 117°). That count leaves out Ag.", "The AgCuO₂ in the mixture lies 28 meV per atom below a measured form, which is in space group C2/m (COD 1509290).", "The relaxed crystal is itself among the listed phases, one from the Materials Project, and the Materials Project or the COD lists a sample in its space group.", "In its magnetic order, a distortion strains the crystal by up to 1.0% and shifts atoms by up to 0.02 Å, which is averaged out in the structure that is given.", "Without a U, the gap in r²SCAN of a compound with moments on an open d shell can be several times too narrow."]}, "run_times": {"relaxation_and_ground_state": ["r²SCAN single point, 4 runs (14 atoms): from 8 s (245 k-points, light settings) to 13 s (256 k-points, spin-polarised, light settings) on 4 vCPUs (AMD EPYC), summing to 44 s.", "r²SCAN single point, 10 runs (spin-polarised): from 7 s (14 atoms, 245 k-points, light settings) to 38 s (28 atoms, 128 k-points, light settings) on 16 vCPUs, summing to 3.6 min.", "r²SCAN relaxation, 2 runs (spin-polarised, 5 steps): 7 s (14 atoms, 200 k-points) and 35 s (28 atoms, 60 k-points) on 16 vCPUs (AMD EPYC).", "r²SCAN single point with band energies, 3 runs (28 atoms, 128 k-points, spin-polarised): from 36 s (bands at 7 k-points) to 81 s (bands at 76 k-points) on 16 vCPUs, summing to 2.8 min.", "Together these used 1.9 vCPU-hours."]}}